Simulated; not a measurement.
{"formula": "SrLu2O4", "space_group": "Fd-3m", "property": "orbital make-up of the electronic states", "method": {"name": "r²SCAN, with Löwdin's projections of the states", "program": "our DFT code", "known_error": "In our tests on 61 crystals, our DFT code and VASP agreed within 0.05 eV on a centre and 1 point on a share nine times in ten, but another choice of orbitals often changes a share by 10 to 60% of itself, and typically moves a centre by 0.1 eV, or by 0.3 for an early metal's d and 0.7 for a metal's p."}, "notes": ["Our DFT code projects the states on free atoms' orbitals, made orthogonal by Löwdin's method, and our own script averages over energy, so counts and shares are approximate.", "A shell's centre is the mean energy of the middle 80% of its filled states, over all its element's atoms, and its marks are the means around their 10% and 90% points. Its count includes its share of the bonds, so a formally empty shell has one too.", "What a shell has below the lowest energy that is counted, as in the 2s bands of N, O and F, is left out, so its count can be short.", "Energies are from the valence-band top, and states are counted down to −12 eV. A shell may have gaps between its marks, so its centre is a mean and needn't be a level. Weight in a distant band can pull a mark far out, and the centre too.", "The shares of the highest filled and the lowest empty state are means over any states that are degenerate with them. Those within 0.3 eV can differ, since a flatter band nearby can outweigh that state.", "The empty d shell of Sr is projected on for the shares, and not for the counts.", "The d shells of Sr and Lu are wide enough to take in part of the neighbours' states, so their weight in the filled states can be too high.", "r²SCAN puts Lu's filled 4f levels too high, so their centre is too shallow, and their share of the highest filled states can be too high.", "These states are calculated without spin–orbit coupling, which would split Lu 4f.", "The remaining notes are on the crystal's structure and ground state.", "The gap in r²SCAN is typically 20 to 30% too narrow, by our tests."], "caution": "Some of these results are doubtful; see the notes after them.", "structure": {"origin_choice": 2, "cell": {"a": 9.608}, "sites": [["Sr", "8a", 0.125, 0.125, 0.125], ["Lu", "16d", 0.5, 0.5, 0.5], ["O", "32e", 0.2677, 0.2677, 0.2677]], "relaxed_in": "r²SCAN", "starting_structure": "a calculated one from the Alexandria database"}, "values": {"filled_shells": {"Lu 5d": {"electrons_per_atom": 1.2, "centre_eV": -2.28, "lower_mark_eV": -3.1, "upper_mark_eV": -1.1}, "Lu 4f": {"electrons_per_atom": 14.0, "centre_eV": -1.59, "lower_mark_eV": -2.1, "upper_mark_eV": -0.9}, "O 2p": {"electrons_per_atom": 5.0, "centre_eV": -1.73, "lower_mark_eV": -2.9, "upper_mark_eV": -0.3}}, "shares_within_0.3_eV_of_the_valence_band_top_percent": {"O 2p": 71, "Lu 4f": 24, "Sr 4d": 2, "Lu 5d": 1, "the rest": 2}, "shares_within_0.3_eV_of_the_conduction_band_bottom_percent": {"Lu 5d": 9, "O 2p": 8, "the rest": 83}, "shares_of_the_highest_filled_state_percent": {"O 2p": 78, "Lu 4f": 19, "the rest": 2}, "shares_of_the_lowest_empty_state_percent": {"Lu 5d": 8, "O 2p": 5, "the rest": 87}}, "ground_state": {"method": "r²SCAN", "program": "our DFT code", "energy_above_hull_meV_per_atom": 39, "magnetic_order": "none"}, "notes_on_the_results": {"notes": ["The rest of the states lies in shells that aren't named, such as most elements' outer s, or in no orbital, as between the atoms. At the conduction-band bottom it is so large that the named shells are a poor description. Most metals' empty p shells aren't projected on, so their neighbours' counts and shares take in part of that weight.", "The remaining notes are on the crystal's structure and ground state.", "The crystal lies 39 meV per atom above another structure of this formula, one from the Materials Project in space group Pnma."]}, "run_times": {"this_property": ["Our DFT code, r²SCAN single point with density of states, 2 runs (14 atoms, 5×5×5 k-mesh, 10×10×10 k-mesh for the density of states): 12 to 14 s each on 16 vCPUs (AMD EPYC).", "Of these, the runs added for the analysis of the shells (methods run: r²SCAN) used 3.7 vCPU-minutes.", "Of these, the runs added for the analysis of the band edges (methods run: r²SCAN) used 3.2 vCPU-minutes.", "A calculation may also rest on runs that weren't added for it."]}}